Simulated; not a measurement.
{"material": "amorphous SiO₂/largely crystalline HfO₂ with an oxide layer of Nb, at 10.9×10¹⁴ cations/cm²", "family": "thinner and thicker dipole layers between amorphous silica and largely crystalline hafnia", "design": {"dopant": "Nb", "codopant": null, "share": 50, "cations": 12}, "added_cations_1e14_per_cm2": {"Nb": 10.88}, "method": "Learned potentials made this structure. NEP89 quenched the two films, and PET-MAD relaxed them, and then, with every mass set to 25 u, melted the middle of the stack at 5000 K, held it at 3200 K for 4.5 ps, cooled it to 1400 K in 9 ps and then to 100 K, and relaxed it. r²SCAN at 500 eV (PAW, Γ point, dipole correction) then relaxed it for up to 12 steps, towards 0.12 eV/Å. Atoms tagged 0 stayed where the potentials put them, and those tagged 2 moved as one body. The undoped stacks' and crystalline oxides' values were calculated beforehand in the DFT code, with the same PAW files. A threshold shift is the vacuum step of a blank, which is the same stack with a layer of HfO₂, less this stack's. The blank's layer has as many cations as this one. What HSE06 adds to the blank is taken from a blank with eight. No cell was tested for whether bonds still join the silica to the hafnia.", "check_against_measurements": "At this dose the method failed its check. With La, Al and Y, mean shifts from the blank were 0.37 V off, where predicting no shift gives 0.29, though the three came out in the measured order. From the stack with no layer, which wasn't the check's zero, they were 0.20 V off. The measured values were interpolated or scaled from other doses, and the other elements and quantities are unchecked at this one. No measured shift was compared for Nb.", "limits": "There is no silicon channel, gate metal or fixed charge, and the layer was put at the interface by hand. The potentials have no explicit long-range electrostatics. PET-MAD's energies favour large dipoles more than r²SCAN's do, so it probably exaggerates differences between layers. The slab's free faces can set its gap. The melt's height is fixed by an assumed volume for each oxide, which the added thickness mostly repeats.", "note": "This is one small glass. Its step scatters from glass to glass by 0.6 to 1.2 V, depending on the layer, so only the mean of many is a prediction. A state's shares are as the DFT code divides it among the atoms, and another division would give other shares.", "zero_of_the_shifts": "The blank only adds HfO₂ to HfO₂, which should shift nothing, yet its vacuum step lies 0.41 ± 0.05 V from that of the stack with no layer, for an unknown cause. So the zero of these shifts is unsure by about that much, and those from the blank were mostly more negative than the measured ones.", "threshold_shift_of_all_cells_V": {"mean": -0.447, "standard_error": 0.063, "cells": 127, "mean_from_the_stack_with_no_layer": -0.03}, "r2SCAN": {"vacuum_step_hafnia_less_silica_eV": -0.936, "slab_gap_eV": 3.047, "highest_filled_state_shares": {"O": 0.95, "Si": 0.0, "Hf": 0.05, "Nb": 0.0}, "lowest_empty_state_shares": {"O": 0.32, "Si": 0.0, "Hf": 0.02, "Nb": 0.66}, "threshold_shift_V": -0.987, "largest_force_left_eV_per_angstrom": 0.081, "dopants": {"Nb": {"effective_coordination_number": 4.92, "oxygen_bond_angstrom": 1.931, "share_of_its_oxygens_on_Si": 0.16, "share_of_its_oxygens_on_Hf": 0.32}}, "Si_O_Si_bridges": 45, "oxygens_on_one_Si": 6, "O_O_bonds": 0}, "structure_from_the_learned_potentials": {"cell_angstrom": [10.5, 10.5, 31.0], "elements": "O O O O O O Si O Si Si Si O O O O O Si Si Si O O O O O O Si Si Si O O O Si O O O O Si O O O O Si O O O O Si Si O O Si Si O O Si O O O O O Si Si Si Si O O O Si O O O Si O O Hf O O Hf Hf Hf O O O Hf O O O O Hf O O O Hf O O Hf O O O O Hf O Hf O O Hf O O O O O O Hf Hf Hf O Hf Hf O O O Hf Hf O Hf O O O Hf O Hf O O O O O O O O Hf Hf O O Hf O O Nb O O Nb Nb O O O O Nb O Nb O O O Nb O O O O O O Nb O O O O O O O O O O O O Nb Nb Nb Nb Nb", "tags": "010001100100101110101101100111011110100001101111011100001100000110101010222211121121122122122121222111221222211122111111122211121211212121222211111111111111111111111111111111111111111111", "positions_angstrom": [[2.609, 7.785, 8.087], [5.766, 6.0, 11.552], [5.663, 5.964, 8.304], [4.306, 8.141, 6.139], [8.296, 1.01, 5.975], [7.536, 7.679, 12.361], [8.888, 0.965, 11.961], [8.242, 5.737, 7.299], [5.286, 4.387, 8.238], [8.929, 3.838, 11.193], [10.488, 8.053, 6.253], [6.395, 3.799, 7.228], [4.364, 1.553, 9.606], [2.153, 3.563, 5.519], [5.72, 3.691, 9.624], [1.246, 9.885, 9.196], [1.116, 4.567, 11.917], [8.825, 5.439, 5.812], [1.279, 8.289, 8.878], [3.838, 4.085, 7.576], [5.624, 1.94, 11.83], [3.359, 6.459, 11.153], [0.274, 1.742, 5.808], [4.047, 3.911, 11.402], [4.75, 10.073, 12.563], [6.728, 1.001, 6.306], [0.624, 3.317, 6.053], [3.259, 9.807, 13.259], [7.571, 6.926, 9.686], [9.62, 0.291, 10.659], [6.477, 1.127, 7.933], [5.44, 0.448, 8.992], [1.163, 6.141, 12.413], [6.184, 10.366, 10.31], [2.069, 3.803, 12.987], [6.797, 8.0, 7.323], [0.493, 3.508, 9.224], [1.538, 8.068, 5.735], [9.853, 0.628, 8.003], [2.889, 5.972, 6.063], [6.051, 10.086, 5.882], [2.053, 7.273, 11.633], [0.884, 1.973, 9.6], [4.785, 4.361, 5.159], [3.633, 9.396, 14.794], [1.386, 4.404, 10.289], [4.882, 2.754, 10.641], [0.138, 0.549, 9.405], [9.567, 6.902, 5.515], [9.446, 3.82, 9.646], [5.983, 0.354, 11.843], [7.263, 6.509, 11.248], [9.976, 4.324, 5.483], [4.895, 9.647, 8.203], [7.15, 6.618, 8.116], [6.222, 2.207, 5.322], [2.509, 8.557, 12.5], [1.172, 7.628, 10.334], [7.487, 4.775, 5.05], [0.604, 3.731, 7.607], [3.409, 4.463, 6.042], [5.507, 8.925, 6.885], [6.265, 3.812, 5.608], [4.333, 5.435, 11.932], [2.201, 0.537, 13.343], [0.049, 7.833, 7.904], [8.259, 2.401, 11.519], [2.859, 7.511, 6.503], [8.095, 5.15, 11.52], [9.984, 9.557, 5.904], [7.517, 0.111, 12.467], [9.77, 0.587, 6.396], [8.885, 3.57, 23.936], [1.892, 8.821, 23.943], [7.135, 10.235, 24.422], [3.635, 1.175, 25.95], [0.099, 4.692, 22.29], [3.476, 0.718, 20.286], [1.945, 3.222, 21.817], [5.387, 2.322, 25.524], [1.926, 4.695, 20.475], [5.332, 5.282, 20.531], [3.641, 8.866, 25.902], [0.162, 0.622, 20.547], [6.876, 7.435, 21.448], [1.888, 6.099, 24.134], [7.138, 6.426, 25.946], [1.79, 7.175, 19.89], [7.137, 4.985, 24.42], [1.888, 3.572, 23.939], [5.055, 1.355, 16.395], [5.39, 3.568, 23.937], [3.636, 10.234, 24.425], [6.732, 10.069, 15.016], [8.887, 8.819, 23.94], [7.326, 5.69, 20.145], [0.138, 6.426, 25.948], [5.386, 0.848, 24.136], [7.137, 1.176, 25.946], [8.842, 9.856, 20.458], [0.152, 5.866, 20.571], [8.959, 6.984, 20.193], [8.886, 2.323, 25.521], [3.638, 3.617, 25.896], [4.574, 8.002, 19.93], [1.889, 7.57, 25.526], [1.888, 0.849, 24.135], [0.136, 1.177, 25.948], [3.639, 6.424, 25.946], [3.55, 10.005, 22.247], [9.962, 1.11, 13.161], [3.66, 4.666, 22.317], [0.137, 10.236, 24.424], [3.638, 4.985, 24.42], [8.75, 8.364, 21.766], [0.167, 7.393, 21.966], [5.494, 3.562, 21.759], [3.506, 6.012, 20.668], [3.626, 7.914, 16.916], [1.857, 9.886, 20.311], [2.35, 1.101, 15.973], [5.388, 7.571, 25.522], [1.887, 2.322, 25.524], [0.136, 8.867, 25.899], [5.279, 8.75, 21.812], [3.537, 7.427, 22.096], [7.084, 2.105, 22.071], [8.887, 0.846, 24.134], [1.836, 8.619, 21.846], [5.386, 8.82, 23.937], [7.258, 0.637, 20.69], [7.269, 4.749, 22.225], [5.388, 6.097, 24.131], [8.922, 1.907, 20.141], [7.135, 8.868, 25.896], [0.099, 2.14, 22.052], [7.137, 3.619, 25.898], [7.11, 9.812, 22.328], [0.134, 3.618, 25.895], [0.137, 4.986, 24.421], [8.888, 7.571, 25.525], [8.888, 6.098, 24.134], [0.194, 9.958, 22.279], [8.903, 3.268, 21.856], [5.696, 9.527, 17.658], [10.184, 3.914, 12.204], [2.044, 6.745, 17.895], [3.663, 6.038, 18.495], [0.554, 5.575, 18.279], [2.659, 9.659, 16.414], [8.283, 6.337, 16.819], [9.221, 8.854, 14.544], [2.056, 3.311, 17.63], [4.015, 5.478, 13.554], [3.754, 3.457, 15.626], [0.466, 4.034, 16.929], [1.014, 9.69, 15.421], [0.764, 1.193, 14.609], [4.227, 2.236, 18.991], [5.389, 10.384, 20.505], [1.34, 8.496, 17.461], [6.753, 0.596, 16.709], [1.763, 1.887, 20.258], [9.95, 0.894, 15.865], [6.956, 1.161, 18.705], [1.925, 5.621, 16.044], [0.938, 3.145, 15.186], [6.753, 3.458, 19.935], [3.532, 2.068, 17.314], [3.872, 2.242, 21.664], [9.852, 3.011, 17.913], [9.1, 4.487, 20.235], [7.241, 7.116, 15.385], [6.719, 6.939, 18.304], [8.215, 9.89, 17.171], [9.406, 7.67, 17.252], [0.027, 0.1, 18.435], [7.576, 2.317, 16.715], [3.181, 0.176, 18.058], [7.786, 4.843, 18.071], [9.486, 5.158, 16.047], [10.03, 9.691, 16.977], [7.976, 2.894, 18.558], [2.735, 4.53, 14.649], [5.129, 7.907, 18.172], [7.577, 8.583, 14.138]]}, "structure_after_r2SCAN": {"cell_angstrom": [10.5, 10.5, 31.0], "elements": "O O O O O O Si O Si Si Si O O O O O Si Si Si O O O O O O Si Si Si O O O Si O O O O Si O O O O Si O O O O Si Si O O Si Si O O Si O O O O O Si Si Si Si O O O Si O O O Si O O Hf O O Hf Hf Hf O O O Hf O O O O Hf O O O Hf O O Hf O O O O Hf O Hf O O Hf O O O O O O Hf Hf Hf O Hf Hf O O O Hf Hf O Hf O O O Hf O Hf O O O O O O O O Hf Hf O O Hf O O Nb O O Nb Nb O O O O Nb O Nb O O O Nb O O O O O O Nb O O O O O O O O O O O O Nb Nb Nb Nb Nb", "tags": "010001100100101110101101100111011110100001101111011100001100000110101010222211121121122122122121222111221222211122111111122211121211212121222211111111111111111111111111111111111111111111", "positions_angstrom": [[2.609, 7.785, 8.087], [5.685, 6.113, 11.538], [5.663, 5.964, 8.304], [4.306, 8.141, 6.139], [8.296, 1.01, 5.975], [7.83, 7.298, 12.263], [9.082, 0.718, 11.882], [8.242, 5.737, 7.299], [5.286, 4.387, 8.238], [8.89, 3.668, 11.127], [10.488, 8.053, 6.253], [6.395, 3.799, 7.228], [4.446, 1.44, 9.686], [2.153, 3.563, 5.519], [5.688, 3.659, 9.61], [1.351, 9.878, 9.086], [1.04, 4.574, 11.863], [8.825, 5.439, 5.812], [1.291, 8.278, 8.861], [3.838, 4.085, 7.576], [5.88, 1.787, 11.779], [3.272, 6.08, 11.02], [0.274, 1.742, 5.808], [4.242, 3.701, 11.564], [5.018, 9.871, 12.429], [6.728, 1.001, 6.306], [0.624, 3.317, 6.053], [3.587, 9.503, 13.118], [7.616, 6.824, 9.669], [9.746, 0.056, 10.557], [6.477, 1.127, 7.933], [5.514, 0.389, 9.002], [1.156, 6.124, 12.386], [6.39, 10.267, 10.208], [2.008, 3.673, 12.787], [6.797, 8.0, 7.323], [0.472, 3.449, 9.199], [1.538, 8.068, 5.735], [9.853, 0.628, 8.003], [2.889, 5.972, 6.063], [6.051, 10.086, 5.882], [2.128, 7.109, 11.528], [0.918, 1.932, 9.591], [4.785, 4.361, 5.159], [3.969, 8.964, 14.611], [1.302, 4.394, 10.243], [5.037, 2.625, 10.676], [0.218, 0.495, 9.344], [9.567, 6.902, 5.515], [9.41, 3.68, 9.588], [6.241, 0.193, 11.764], [7.24, 6.271, 11.155], [9.976, 4.324, 5.483], [4.895, 9.647, 8.203], [7.15, 6.618, 8.116], [6.222, 2.207, 5.322], [2.844, 8.307, 12.309], [1.211, 7.606, 10.307], [7.487, 4.775, 5.05], [0.604, 3.731, 7.607], [3.409, 4.463, 6.042], [5.507, 8.925, 6.885], [6.265, 3.812, 5.608], [4.364, 5.291, 11.909], [2.526, 0.217, 13.227], [0.049, 7.833, 7.904], [8.484, 2.167, 11.499], [2.859, 7.511, 6.503], [7.731, 4.742, 11.317], [9.984, 9.557, 5.904], [7.735, -0.092, 12.378], [9.77, 0.587, 6.396], [9.136, 2.663, 23.567], [2.144, 7.914, 23.574], [7.387, 9.327, 24.052], [3.887, 0.268, 25.581], [0.354, 3.795, 21.922], [3.741, -0.126, 19.937], [2.193, 2.365, 21.449], [5.638, 1.415, 25.155], [2.179, 3.858, 20.11], [5.577, 4.42, 20.158], [3.892, 7.959, 25.532], [0.426, -0.238, 20.186], [7.126, 6.578, 21.099], [2.14, 5.192, 23.764], [7.39, 5.518, 25.576], [2.062, 6.379, 19.59], [7.388, 4.077, 24.05], [2.139, 2.664, 23.569], [5.311, 0.754, 16.088], [5.642, 2.661, 23.568], [3.888, 9.327, 24.055], [6.912, 9.378, 14.731], [9.138, 7.912, 23.57], [7.567, 4.846, 19.83], [0.39, 5.518, 25.578], [5.637, -0.06, 23.766], [7.389, 0.269, 25.576], [9.107, 8.983, 20.078], [0.398, 5.004, 20.235], [9.208, 6.116, 19.866], [9.138, 1.415, 25.152], [3.89, 2.71, 25.526], [4.831, 7.203, 19.568], [2.141, 6.663, 25.156], [2.139, -0.058, 23.766], [0.388, 0.27, 25.579], [3.89, 5.516, 25.577], [3.802, 9.123, 21.875], [10.234, 0.786, 13.001], [3.909, 3.794, 21.94], [0.389, 9.328, 24.054], [3.889, 4.077, 24.05], [9.031, 7.51, 21.408], [0.431, 6.515, 21.624], [5.738, 2.688, 21.398], [3.769, 5.15, 20.305], [3.828, 7.201, 16.61], [2.118, 9.042, 19.95], [2.515, 0.488, 15.894], [5.64, 6.664, 25.152], [2.139, 1.414, 25.154], [0.388, 7.96, 25.53], [5.543, 7.89, 21.451], [3.81, 6.551, 21.731], [7.32, 1.235, 21.687], [9.139, -0.061, 23.764], [2.101, 7.75, 21.477], [5.637, 7.912, 23.567], [7.524, -0.244, 20.334], [7.519, 3.872, 21.863], [5.64, 5.189, 23.762], [9.173, 1.04, 19.8], [7.386, 7.96, 25.526], [0.356, 1.254, 21.693], [7.389, 2.711, 25.528], [7.38, 8.938, 21.961], [0.386, 2.711, 25.525], [0.388, 4.079, 24.051], [9.139, 6.664, 25.155], [9.14, 5.191, 23.764], [0.428, 9.058, 21.902], [9.16, 2.384, 21.502], [5.943, 8.738, 17.315], [10.046, 4.086, 12.166], [2.282, 6.062, 17.613], [3.923, 5.3, 18.116], [0.749, 4.876, 18.019], [2.92, 9.004, 16.189], [8.551, 5.571, 16.572], [9.523, 8.195, 14.467], [2.385, 2.762, 17.358], [4.067, 5.307, 13.525], [3.983, 2.886, 15.277], [0.712, 3.347, 16.724], [1.329, 9.077, 15.117], [1.012, 0.662, 14.441], [4.489, 1.512, 18.707], [5.651, 9.542, 20.155], [1.576, 7.777, 17.134], [6.97, -0.104, 16.446], [2.021, 1.046, 19.894], [10.183, 0.213, 15.618], [7.183, 0.375, 18.388], [2.088, 5.033, 15.827], [1.206, 2.553, 14.958], [7.017, 2.637, 19.586], [3.8, 1.455, 17.024], [4.121, 1.375, 21.326], [10.17, 2.208, 17.648], [9.358, 3.605, 19.88], [7.457, 6.358, 15.186], [6.973, 6.13, 18.001], [8.452, 9.172, 16.809], [9.634, 6.933, 17.01], [0.275, -0.689, 18.082], [7.87, 1.569, 16.413], [3.512, -0.55, 17.791], [8.063, 4.045, 17.767], [9.762, 4.423, 15.772], [10.27, 8.932, 16.599], [8.274, 2.108, 18.262], [2.925, 4.049, 14.438], [5.387, 7.106, 17.821], [7.852, 7.893, 14.089]]}, "run_times": ["melt and quench of 2 cells with the learned potential PET-MAD, 64 runs (186 atoms): 3,165 to 6,610 s each on 4 vCPUs (AMD EPYC, Intel Xeon).", "r²SCAN relaxation, 128 runs (186 atoms): 113 to 1,153 s each on 16 vCPUs (AMD EPYC, Intel Xeon).", "HSE06 single point, 4 runs (186 atoms): 591 to 1,228 s each on 16 vCPUs (AMD EPYC, Intel Xeon)."]}